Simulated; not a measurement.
{"formula": "CsTl2PuBr6", "space_group": "P2_1/c", "property": "electric field gradients and quadrupole couplings", "method": {"name": "r²SCAN+U (U = 1 eV on Pu)", "program": "dft", "known_error": "In our tests on 74 crystals, none a known magnet or with a U, 83 quadrupole couplings lay typically 10% from the measured ones, but small ones can be far off, and in four salts with nearly degenerate d orbitals Fe's Mössbauer splittings were mostly 1.6 to 3 times too large."}, "notes": ["The gradients are for atoms at rest. Vzz is the tensor's principal value of largest size. A coupling is the size of eQVzz/h, for the isotope's tabulated quadrupole moment Q (Stone, IAEA, INDC(NDS)-0833, 2021). A site's number counts its element's sites in the structure's order.", "Spin–orbit coupling is left out, which can move the gradients at and beside Tl and Pu. In our tests it moved some heavy elements' by next to nothing, and Bi's in Bi₂Se₃ by over half.", "We haven't compared a gradient at Tl with measurement, so the known error doesn't cover it.", "The gradients are those of the magnetic state, whose order, uneven filling of the orbitals or slight distortion can give a site a gradient or an asymmetry that the structure's symmetry forbids. Where it makes a site's atoms differ, the largest is given. An NQR line leaves out the hyperfine field of that order, which would split it.", "The remaining notes are on the crystal's structure and ground state.", "With spin–orbit coupling a gap in r²SCAN+U is usually too narrow, so it needn't be nearer the real one than the gap without.", "r²SCAN+U can choose the wrong magnetic order, or give one to a crystal that really has none."], "caution": "Some of these results are doubtful; see the notes after them.", "structure": {"cell": {"a": 7.835, "b": 9.144, "c": 13.248, "beta": 121.32}, "sites": [["Cs", "2a", 0, 0, 0], ["Tl", "4e", 0.1999, 0.0623, 0.7238], ["Pu", "2d", 0.5, 0, 0.5], ["Br", "4e", 0.1543, 0.1524, 0.4682], ["Br", "4e", 0.2357, 0.7484, 0.8846], ["Br", "4e", 0.4356, 0.1101, 0.279]], "relaxed_in": "r²SCAN+U (U = 1 eV on Pu)", "starting_structure": "a calculated one from the Alexandria database"}, "values": {"sites": {"Cs": {"Vzz_1e21_V_per_m2": -5.99, "asymmetry": 0.43, "isotope": "133Cs", "quadrupole_coupling_size_MHz": 0.497, "highest_NQR_line_MHz": 0.104}, "Tl": {"Vzz_1e21_V_per_m2": 3.62, "asymmetry": 0.33}, "Pu": {"Vzz_1e21_V_per_m2": null}, "Br1": {"Vzz_1e21_V_per_m2": 4.58, "asymmetry": 0.74, "Vzz_axis": "towards a neighbouring Pu", "isotope": "79Br", "quadrupole_coupling_size_MHz": 34.2, "highest_NQR_line_MHz": 18.6}, "Br2": {"Vzz_1e21_V_per_m2": 6.41, "asymmetry": 0.97, "Vzz_axis": "towards a neighbouring Pu", "isotope": "79Br", "quadrupole_coupling_size_MHz": 47.9, "highest_NQR_line_MHz": 27.4}, "Br3": {"Vzz_1e21_V_per_m2": -7.59, "asymmetry": 0.26, "Vzz_axis": "at 88° to its shortest bond (to Pu)", "isotope": "79Br", "quadrupole_coupling_size_MHz": 56.7, "highest_NQR_line_MHz": 28.6}}}, "ground_state": {"method": "r²SCAN+U", "program": "dft", "energy_above_hull_meV_per_atom": 28, "magnetic_order": "ferromagnetic", "kind_of_order_is_decided_in_this_method": false}, "notes_on_the_results": {"notes": ["In 10²¹ V/m², Vzz comes out as +9.62 (asymmetry 0.14) at Pu. That isn't given as a value, since the f shell may be partly filled, and this calculation can't be relied on for which of its orbitals are filled.", "By Löwdin's projections, Br1's p orbital along the axis of Vzz holds 1.75 electrons, and the two across it 1.80 each on average; Br2's p orbital along the axis of Vzz holds 1.76 electrons, and the two across it 1.82 each on average; Br3's p orbital along the axis of Vzz holds 1.85 electrons, and the two across it 1.76 each on average. These counts move charge from anions to cations, so they compare only between sites with like neighbours, and to about 0.03 electron. In our tests an imbalance of under 0.2 electron followed the gradient poorly.", "Where the asymmetry is near 1, Vzz's sign and axis say little.", "The remaining notes are on the crystal's structure and ground state.", "The ground state's moments on plutonium are the spins alone, without the orbital moments that spin–orbit coupling brings. The real moments on plutonium, and their order, may be quite different, or they may vanish.", "The magnetic order is undecided, since the lowest states are too close to rank with confidence. The spins lie 7.8 Å or more apart and hardly couple, so they would be paramagnetic at all but the lowest temperatures.", "The electrons with a U may settle in several states, and this is the lowest that a search found in this cell."]}, "run_times": {"this_property": ["r²SCAN+U single point with electric field gradients (20 atoms, 48 k-points, spin-polarised): 64 s on 16 vCPUs (Intel Xeon).", "r²SCAN+U single point (20 atoms, 48 k-points, spin-polarised): 86 s on 16 vCPUs (Intel Xeon).", "Together these used 40 vCPU-minutes."]}}